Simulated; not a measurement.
{"formula": "TiFe", "space_group": "Pm-3m", "property": "relaxed structure and ground state", "method": {"name": "vdW-DF2", "program": "VASP 6.6.1", "in_general": "The crystal is relaxed with density functional theory in VASP, a plane-wave PAW code, using vdW-DF2, a nonlocal van der Waals functional, with spin. DFT starts from a learned potential's guess (PET-MAD or PET-OMat) where that lies near the starting structure, and from the starting structure too where the guess goes far. A few collinear magnetic orders are tried wherever a moment survives, and the relaxation keeps the starting symmetry unless such an order lowers it. All this is at 0 K, for perfectly ordered crystals, without zero-point energy, spin–orbit coupling or a Hubbard U. VASP gives the energies, forces and stresses, and our own optimiser moves the atoms and the cell, with the stress corrected for the finite cutoff."}, "structure": {"cell": {"a": 3.003}, "sites": [["Ti", "1a", 0, 0, 0], ["Fe", "1b", 0.5, 0.5, 0.5]], "relaxed_in": "vdW-DF2", "starting_structure": "a measured one from the Crystallography Open Database", "before_relaxation": {"space_group": "Pm-3m", "cell": {"a": 2.976}, "sites": [["Ti", "1a", 0, 0, 0], ["Fe", "1b", 0.5, 0.5, 0.5]]}}, "values": {"volume_Å3_per_atom": 13.54, "density_g_per_cm3": 6.36, "formation_energy_eV_per_atom": -0.443, "band_gap_eV": 0.0, "magnetic_order": "none"}, "measured": ["Measured at an unlisted temperature: a = 2.976 Å (Ray et al., Metallurgical Transactions 3, 627, 1972; COD 1522778). The relaxed volume is 2.8% larger."], "notes_on_the_results": {"notes": ["Relaxed TiFe: space group Pm-3m, 2 atoms in the primitive cell, 13.54 Å³ per atom, 6.36 g/cm³", "Neighbours: Ti has 8 Fe at 2.60 Å and 6 Ti at 3.00 Å. Fe has 8 Ti at 2.60 Å and 6 Fe at 3.00 Å.", "Formation energy: −0.443 eV per atom, from hcp Ti (space group P6_3/mmc) and ferromagnetic bcc Fe (space group Im-3m).", "Magnetism: no moments. No lower state came from starting with parallel or opposed spins.", "Band gap (vdW-DF2): none, so it is a metal. Its electrons could fill whole bands, but these overlap the next by at least 0.99 eV. The density of states at the Fermi level, averaged over about 0.1 eV, is 0.26 per eV per atom."]}, "run_times": {"this_calculation": ["VASP, vdW-DF2 single point, 16 runs (light settings): from 13 s (2 atoms, 2,048 k-points) to 3.0 min (8 atoms, 512 k-points, spin-polarised) on 16 vCPUs, summing to 16 min.", "The learned potential PET-OMat, finite-difference Hessian to precondition DFT's relaxation, 2 runs (2 atoms): 10 to 12 s each on 4 vCPUs (AMD EPYC).", "VASP, vdW-DF2 relaxation, 2 runs (2 atoms, 3 steps): 53 s (13×13×13 k-mesh) and 64 s (4,000 k-points) on 16 vCPUs (AMD EPYC).", "VASP, vdW-DF2 single point with band energies (2 atoms, 1,458 k-points, bands at 146 k-points): 29 s on 16 vCPUs (AMD EPYC).", "Together these used 5.1 vCPU-hours."]}}